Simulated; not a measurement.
{"formula": "Sc4NiRh2Au", "space_group": "R-3m", "property": "electric field gradients and quadrupole couplings", "method": {"name": "r²SCAN", "program": "our DFT code", "known_error": "These runs use's own PAW data, which differ from the ground state's."}, "notes": ["The gradients are for atoms at rest. Vzz is the tensor's principal value of largest size. A coupling is the size of eQVzz/h, for the isotope's tabulated quadrupole moment Q (Stone, IAEA, INDC(NDS)-0833, 2021). A site's number counts its element's sites in the structure's order.", "Spin–orbit coupling is left out, which can move the gradients at and beside Au. In our tests it moved some heavy elements' by next to nothing, and Bi's in Bi₂Se₃ by over half."], "caution": "Some of these results are doubtful; see the notes after them.", "structure": {"cell": {"a": 4.587, "c": 22.513}, "sites": [["Sc", "6c", 0, 0, 0.1206], ["Sc", "6c", 0, 0, 0.3716], ["Ni", "3a", 0, 0, 0], ["Rh", "6c", 0, 0, 0.2511], ["Au", "3b", 0, 0, 0.5]], "relaxed_in": "r²SCAN", "starting_structure": "a calculated one from the Alexandria database"}, "values": {"sites": {"Sc1": {"Vzz_1e21_V_per_m2": 0.43, "asymmetry": 0.0, "isotope": "45Sc", "quadrupole_coupling_size_MHz": 2.29, "highest_NQR_line_MHz": 0.49}, "Sc2": {"Vzz_1e21_V_per_m2": -0.35, "asymmetry": 0.0, "isotope": "45Sc", "quadrupole_coupling_size_MHz": 1.85, "highest_NQR_line_MHz": 0.397}, "Ni": {"Vzz_1e21_V_per_m2": 0.99, "asymmetry": 0.0, "isotope": "61Ni", "quadrupole_coupling_size_MHz": 3.87, "highest_NQR_line_MHz": 1.94}, "Rh": {"Vzz_1e21_V_per_m2": -0.2, "asymmetry": 0.0}, "Au": {"Vzz_1e21_V_per_m2": -2.15, "asymmetry": 0.0, "Vzz_axis": "along c (towards a neighbouring Sc)", "isotope": "197Au", "quadrupole_coupling_size_MHz": 28.4, "highest_NQR_line_MHz": 14.2}}}, "ground_state": {"method": "r²SCAN", "program": "our DFT code", "energy_above_hull_meV_per_atom": 49, "magnetic_order": "none"}, "notes_on_the_results": {"notes": ["At Au, a coarser mesh of k-points changes the gradient by 13%.", "By Löwdin's projections in our DFT code, Au's d orbitals hold 9.57 electrons, and dxy + dx²−y² − (dxz + dyz)/2 − dz² is 0.00, with z along the axis of Vzz. These counts move charge from anions to cations, so they compare only between sites with like neighbours, and to about 0.03 electron. A positive imbalance makes Vzz more positive, but uneven p orbitals, which aren't counted, often outweigh it.", "The gradient at Au is less sure than the known error says. Those of linear gold(I) were 11 to 38% too small, and those of square-planar gold(III) up to 1.9 mm/s off, most of all where the measured one is near zero.", "The gradient at Ni is less sure than the known error says. In our repeats of gradients over 0.3 × 10²¹ V/m² that passed our other checks, our DFT code's and VASP's sizes differed by over a quarter at 17 of 48 sites of Ni, against 4% of the sites of most other elements.", "At Sc1, Sc2, Ni and Rh, a coarser mesh of k-points may change the gradient by up to a quarter, or by 0.04 × 10²¹ V/m² where it is small."]}, "run_times": {"this_property": ["Our DFT code, r²SCAN single point with electric field gradients (8 atoms, 2,916 k-points): 2.1 min on 4 vCPUs (Intel Xeon).", "Our DFT code, r²SCAN single point with electric field gradients on a coarser k-mesh as a check (8 atoms, 1,372 k-points): 39 s on 4 vCPUs (Intel Xeon).", "Our DFT code, r²SCAN single point (8 atoms, 864 k-points): 37 s on 4 vCPUs (AMD EPYC).", "Together these used 13 vCPU-minutes."]}}